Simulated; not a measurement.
{"formula": "YAlTiO5", "space_group": "Pbam", "property": "electric field gradients and quadrupole couplings", "method": {"name": "r²SCAN", "program": "dft", "known_error": "In our tests on 74 crystals, 83 quadrupole couplings of various elements lay typically 10% from the measured ones, and within 25% four times in five, though small ones can be far off."}, "notes": ["The gradients are for atoms at rest. Vzz is the tensor's principal value of largest size. A coupling is the size of eQVzz/h, for the isotope's tabulated quadrupole moment Q (Stone, IAEA, INDC(NDS)-0833, 2021). A site's number counts its element's sites in the structure's order.", "The remaining notes are on the crystal's structure and ground state.", "In a wide-gap oxide of Ti, V, Nb, Ta, Mo or W, the gap in r²SCAN is typically 0 to 15% below the measured edge of absorption, by our tests."], "caution": "Some of these results are doubtful; see the notes after them.", "values": {"sites": {"Y": {"Vzz_1e21_V_per_m2": -6.95, "asymmetry": 0.99}, "Al": {"Vzz_1e21_V_per_m2": -0.46, "asymmetry": 0.2, "Vzz_axis": "along c", "isotope": "27Al", "quadrupole_coupling_size_MHz": 1.62, "highest_NQR_line_MHz": 0.481}, "Ti": {"Vzz_1e21_V_per_m2": 5.38, "asymmetry": 0.1, "isotope": "49Ti", "quadrupole_coupling_size_MHz": 32.1, "highest_NQR_line_MHz": 6.88}, "O1": {"Vzz_1e21_V_per_m2": -2.13, "asymmetry": 0.13, "isotope": "17O", "quadrupole_coupling_size_MHz": 1.32, "highest_NQR_line_MHz": 0.395}, "O2": {"Vzz_1e21_V_per_m2": 1.7, "asymmetry": 0.62, "isotope": "17O", "quadrupole_coupling_size_MHz": 1.05, "highest_NQR_line_MHz": 0.297}, "O3": {"Vzz_1e21_V_per_m2": -2.68, "asymmetry": 0.63, "isotope": "17O", "quadrupole_coupling_size_MHz": 1.66, "highest_NQR_line_MHz": 0.466}, "O4": {"Vzz_1e21_V_per_m2": -1.88, "asymmetry": 0.25, "isotope": "17O", "quadrupole_coupling_size_MHz": 1.16, "highest_NQR_line_MHz": 0.345}}}, "structure": {"cell": {"a": 7.351, "b": 8.407, "c": 5.659}, "sites": [["Y", "4g", 0.1411, 0.3296, 0], ["Al", "4e", 0, 0, 0.243], ["Ti", "4h", 0.1236, 0.6464, 0.5], ["O", "4f", 0, 0.5, 0.2775], ["O", "4g", 0.1599, 0.0583, 0], ["O", "4h", 0.1496, 0.0723, 0.5], ["O", "8i", 0.1084, 0.7945, 0.2511]], "relaxed_in": "r²SCAN", "starting_structure": "a guess, made by putting other elements into another crystal's structure, and relaxing or resizing it with learned potentials"}, "ground_state": {"method": "r²SCAN", "program": "dft", "energy_above_hull_meV_per_atom": 0, "magnetic_order": "none"}, "notes_on_the_results": {"notes": ["By Löwdin's projections, Al's p orbital along the axis of Vzz holds 0.43 electrons, and the two across it 0.45 each on average. These counts move charge from anions to cations, so they compare only between sites with like neighbours, and to about 0.03 electron. In our tests an imbalance of under 0.2 electron followed the gradient poorly.", "Where the asymmetry is near 1, Vzz's sign and axis say little."]}, "run_times": {"this_property": ["r²SCAN single point with electric field gradients (32 atoms, 120 k-points): 10 s on 16 vCPUs (AMD EPYC).", "r²SCAN single point (32 atoms, 120 k-points): 12 s on 16 vCPUs (AMD EPYC).", "Together these used 5.9 vCPU-minutes."]}}